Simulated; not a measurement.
{"formula": "Na2UHf2Se6", "space_group": "C2/m", "property": "magnetic ground state among collinear orders", "method": {"name": "r²SCAN+rVV10", "program": "dft", "known_error": "On compounds of Ce, Yb and the actinides in our tests, it told rightly whether a magnet has a net moment or is an antiferromagnet in 29 of 41, and gave moments to 30 of 43 that have no magnetic order. Its competing phases and elements may have used any of our builds. Put on one zero, their energies agreed within 0.13 meV per atom in nine of ten, but about one magnetic run in fifty ended in another state."}, "notes": ["The moments are spins alone, and a site's is that within a sphere whose radius is about 0.4 of its atom's shortest bond.", "The values with spin–orbit coupling rest on a further run, with no atom moved and the spins started along c. All the others leave it out. A small change in an actinide's spin doesn't show that the coupling matters little.", "A partly filled 5f shell has several states in r²SCAN, and a calculation can end in one that is up to 0.1 eV per atom above the lowest, with another gap and another ranking of the magnetic orders. In our tests, r²SCAN's volumes for metals with moments on uranium ran from 4% too small to 7% too large.", "The moments on uranium are the spins alone, without the orbital moment, which opposes the spin and is usually as large or larger. The real moments on uranium, and their order, may be quite different, and in many such metals they vanish.", "r²SCAN+rVV10 can give a metal moments that are too large, or that the real one lacks, and can choose the wrong order."], "caution": "Some of these results are doubtful; see the notes after them.", "values": {"magnetic_order": "ferromagnetic", "kind_of_order_is_decided_in_this_method": false, "net_moment_μB_per_formula_unit": 3.45, "magnetisation_T": 0.15, "site_moments_μB": {"U": 2.46, "Hf": 0.16}, "spin_polarisation_at_fermi_level_percent": -4, "with_spin_orbit": {"sizes_of_spin_moments_μB": {"U": 2.31, "Hf": 0.18}, "net_spin_moment_μB_per_formula_unit": 3.41}, "without_it_on_the_same_k_points": {"sizes_of_spin_moments_μB": {"U": 2.46, "Hf": 0.18}, "net_spin_moment_μB_per_formula_unit": 3.54}, "list_of_orders_from_another_structure_or_filling": [{"order": "spins opposed in all of the U–U pairs at 6.74 Å, half at 6.80 Å and none at 7.30 Å", "energy_meV_per_magnetic_atom": -36}, {"order": "spins opposed in all of the U–U pairs at 6.74 Å, half at 6.80 Å and all at 7.30 Å", "energy_meV_per_magnetic_atom": -35}, {"order": "spins opposed in none of the U–U pairs at 6.74 Å, all at 6.80 Å and all at 7.30 Å", "energy_meV_per_magnetic_atom": -6.1}, {"order": "spins opposed in none of the U–U pairs at 6.74 Å, none at 6.80 Å and all at 7.30 Å", "energy_meV_per_magnetic_atom": -5.1}, {"order": "parallel spins", "energy_meV_per_magnetic_atom": 0}]}, "structure": {"cell": {"a": 6.713, "b": 11.755, "c": 7.319, "beta": 107.32}, "sites": [["Na", "4g", 0, 0.1599, 0], ["U", "2c", 0, 0, 0.5], ["Hf", "4h", 0, 0.3333, 0.5], ["Se", "4i", 0.2847, 0, 0.2697], ["Se", "8j", 0.2508, 0.1772, 0.7287]], "relaxed_in": "r²SCAN+rVV10", "starting_structure": "a calculated one from the Alexandria database"}, "ground_state": {"method": "r²SCAN+rVV10", "program": "dft", "energy_above_hull_meV_per_atom": 39}, "notes_on_the_results": {"notes": ["By their coarse meshes of k-points, the list's energies can be several meV off.", "The polarisation is averaged over about 0.1 eV, and is negative since it favours the minority spin.", "The magnetic order is undecided, since the lowest states are too close to rank with confidence. One of them has opposed spins and no net moment, and the values are for another.", "This is the lowest state found from seven collinear starts. The list's distances and energies, per U, are from rougher runs with fewer k-points, on the structure to which parallel spins first relaxed. With the two compared states relaxed and with the full k-points, the best other state lies 2.4 meV per U higher. The list leaves out further states, from −2.1 up.", "Parallel spins gain 40 meV per U by a distortion that changes the crystal's symmetry, to which an opposed order led, and the comparison allows for that. Much of that gain may come from another filling of the f orbitals, and not from the atoms' moves.", "The list is from before parallel spins gained 40 meV per U, so its differences hold much of that gain, and aren't couplings of the spins.", "It isn't a half-metal: the minority spin has a gap of 1.69 eV, but the Fermi level lies 0.30 eV above it. DFT can miss strong correlation in the 5f bands of uranium, so the real states at the Fermi level may be quite different."]}}